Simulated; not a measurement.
{"formula": "La3Rh3Ga8", "space_group": "Immm", "property": "plasma frequency and Fermi velocity", "method": {"name": "r²SCAN", "program": "The DFT code and BoltzTraP2 26.3.1", "known_error": "In our tests on 28 metals, its plasma frequencies missed the measured ones by 13% in the median and were mostly too high, most of all in the magnets Fe and FeSn, at 1.7 and 2.6 times the measured."}, "notes": ["BoltzTraP2 interpolated the bands from 901 irreducible k-points. The sums over the Fermi surface are at 300 K, without spin–orbit coupling. The plasma frequency is Drude's, unscreened. All electrons are taken to have one mean free path λ, which isn't calculated. Correlations that make electrons heavier are left out."], "structure": {"cell": {"a": 4.305, "b": 10.018, "c": 12.511}, "sites": [["La", "2a", 0, 0, 0], ["La", "4i", 0, 0, 0.3292], ["Rh", "2d", 0.5, 0, 0.5], ["Rh", "4h", 0, 0.2248, 0.5], ["Ga", "8l", 0, 0.2812, 0.12], ["Ga", "8l", 0, 0.3637, 0.3284]], "relaxed_in": "r²SCAN", "starting_structure": "a calculated one from the Alexandria database"}, "values": {"plasma_frequency_eV": 2.75, "rms_fermi_velocity_1e5_m_per_s": 3.0, "resistivity_times_mean_free_path_1e-16_ohm_m2": 21.9, "lowest_plasma_frequency_eV": 2.11, "highest_plasma_frequency_eV": 3.16, "resistivity_times_mean_free_path_along_best_axis_1e-16_ohm_m2": 17.9, "resistivity_times_mean_free_path_along_worst_axis_1e-16_ohm_m2": 31.3}, "ground_state": {"method": "r²SCAN", "program": "dft", "energy_above_hull_meV_per_atom": 69, "magnetic_order": "none"}, "notes_on_the_results": {"notes": ["The plasma frequency is 3.16 eV along b, 2.88 along a and 2.11 along c, with a root mean square of 2.75. On their own k-mesh, these sums have 0.62 states per eV and atom at the Fermi level.", "The resistivity times λ is 17.9 × 10⁻¹⁶ Ω m² along b, 20.4 along a and 31.3 along c, with a harmonic mean of 21.9."]}, "run_times": {"this_property": ["r²SCAN single point with band energies, 7 runs (14 atoms, 160 k-points): from 14 s (bands at 54 k-points) to 1.7 min (bands at 320 k-points) on 16 vCPUs, summing to 4.5 min.", "BoltzTraP2, band interpolation and Boltzmann transport, 4 runs (14 atoms, 6 bands): from 2 s (54 irreducible k-points) to 5 s (901 irreducible k-points) on 4 vCPUs (Intel Xeon), summing to 12 s.", "Together these used 73 vCPU-minutes."]}}